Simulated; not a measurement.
{"series": "Capture at the (+1/0) level of Os on a cation's site, in several hosts", "what_changes": "the host", "about": "These values are gathered from the members' own records, and the series may have further members that aren't given here. A pair of members is compared in the methods that have both. The methods disagree on it if two put it in opposite orders, each by more than any stated margin, and it's otherwise too close to tell if one is within that margin. Signs are counted likewise. A percentage is null where the mean size is within the margin. Agreement between methods doesn't show that they're right.", "quantities": [{"quantity": "the level above the valence band, in eV", "methods_and_checks": ["DFT, in supercells of 120 to 224 sites, with the screened hybrid HSE06, r²SCAN with 1/ε∞ of exact exchange (DD-r²SCAN), the middle-range hybrid HISS and plain r²SCAN. Each has its own band edges and its own curves, along the line between the two charges' minima. A small v is a vacancy. HSE06's levels passed their lab check, missing 55 measured ones, mostly in Si, Ge and GaN, by 0.13 eV on average (10% of the gap), while HISS's and r²SCAN's failed it. HSE06's differences within a host missed by 0.14 eV, nearly their own mean size, its only three in oxides were about 0.4 eV too shallow, and no gate oxide or silicon nitride was checked."], "members": [{"member": "Os_Ga in zinc-blende GaAs", "DD-r²SCAN": 0.76, "HISS": 0.82}, {"member": "Os_In in zinc-blende InP", "HSE06": 1.01, "DD-r²SCAN": 1.03, "r²SCAN": 0.81}, {"member": "Os_Cd in zinc-blende CdTe", "note": "Its own record has further notes."}, {"member": "Os_Ga in zinc-blende GaP", "HSE06": 0.98, "DD-r²SCAN": 1.0, "HISS": 1.08, "r²SCAN": 0.78}, {"member": "Os_Sn in rutile SnO₂", "HSE06": 2.15, "DD-r²SCAN": 2.69, "HISS": 2.63, "r²SCAN": 1.45}, {"member": "Os_Ga in crystalline InGaZnO₄, with Ga and Zn ordered in rows", "note": "Its own record has further notes. It's outside the gap in r²SCAN.", "HSE06": 2.8, "DD-r²SCAN": 3.22, "HISS": 3.23, "r²SCAN": 1.94}, {"member": "Os_Ga in wurtzite GaN", "note": "It's outside the gap in r²SCAN.", "HSE06": 2.87, "DD-r²SCAN": 3.05, "HISS": 3.16, "r²SCAN": 2.37}, {"member": "Os_Ti in tetragonal SrTiO₃", "note": "Its own record has further notes.", "HSE06": 2.6, "DD-r²SCAN": 2.83, "HISS": 3.02, "r²SCAN": 1.93}, {"member": "Os_Ti in rutile TiO₂", "note": "Its own record has further notes.", "HSE06": 2.33, "DD-r²SCAN": 2.4, "HISS": 2.76, "r²SCAN": 1.69}, {"member": "Os_Ge in rutile GeO₂", "note": "Its own record has further notes.", "HSE06": 1.69, "DD-r²SCAN": 2.27, "HISS": 2.19, "r²SCAN": 0.96}, {"member": "Os_Ga in β-Ga₂O₃", "note": "It lies on site 2 of Ga's 2 kinds (6 O at a mean 2.00 Å in the crystal).", "HSE06": 3.39, "DD-r²SCAN": 4.06, "HISS": 3.95, "r²SCAN": 2.65}, {"member": "Os_Zr in monoclinic ZrO₂", "HSE06": 2.77, "DD-r²SCAN": 3.13, "HISS": 3.15, "r²SCAN": 2.2}, {"member": "Os_Al in wurtzite AlN", "HSE06": 3.19, "DD-r²SCAN": 3.62, "HISS": 3.58, "r²SCAN": 2.69}, {"member": "Os_Hf in monoclinic HfO₂", "HSE06": 2.66, "DD-r²SCAN": 3.09, "HISS": 3.05, "r²SCAN": 2.09}, {"member": "Os_Si in β-Si₃N₄", "DD-r²SCAN": 2.02, "HISS": 1.84, "r²SCAN": 1.08}, {"member": "Os_Mg in rock-salt MgO", "note": "Its own record has further notes.", "HSE06": 3.54, "DD-r²SCAN": 4.64, "HISS": 4.21, "r²SCAN": 2.82}, {"member": "Os_Si in α-quartz SiO₂", "note": "Its own record has further notes.", "HSE06": 3.15, "DD-r²SCAN": 4.59, "HISS": 3.62, "r²SCAN": 2.53}, {"member": "Os_Al in α-Al₂O₃", "HSE06": 3.51, "DD-r²SCAN": 4.5, "HISS": 4.06, "r²SCAN": 2.85}]}, {"quantity": "the mean of the two charges' relaxation energies, in eV", "methods_and_checks": ["DFT, in supercells of 120 to 224 sites, with the screened hybrid HSE06, r²SCAN with 1/ε∞ of exact exchange (DD-r²SCAN), the middle-range hybrid HISS and plain r²SCAN. Each has its own band edges and its own curves, along the line between the two charges' minima. A small v is a vacancy. These missed their lab check: 20 in HSE06, mostly in GaN, were too large by 0.17 eV on average (53% of their mean), as an offset and not a factor, though changes within a host were good to 28%."], "members": [{"member": "Os_Ga in zinc-blende GaAs"}, {"member": "Os_In in zinc-blende InP", "DD-r²SCAN": 0.17}, {"member": "Os_Cd in zinc-blende CdTe", "note": "Its own record has further notes.", "HSE06": 0.26, "DD-r²SCAN": 0.26, "HISS": 0.29, "r²SCAN": 0.22}, {"member": "Os_Ga in zinc-blende GaP", "HSE06": 0.2, "DD-r²SCAN": 0.19, "r²SCAN": 0.17}, {"member": "Os_Sn in rutile SnO₂", "DD-r²SCAN": 0.73}, {"member": "Os_Ga in crystalline InGaZnO₄, with Ga and Zn ordered in rows", "note": "Its own record has further notes. HSE06's and r²SCAN's rest on an extended curve.", "DD-r²SCAN": 1.26, "HISS": 1.36}, {"member": "Os_Ga in wurtzite GaN", "note": "r²SCAN's rests on an extended curve."}, {"member": "Os_Ti in tetragonal SrTiO₃", "note": "Its own record has further notes.", "HSE06": 0.83, "DD-r²SCAN": 0.83, "HISS": 0.96}, {"member": "Os_Ti in rutile TiO₂", "note": "Its own record has further notes. r²SCAN's rests on an extended curve.", "HSE06": 0.9, "DD-r²SCAN": 0.86, "r²SCAN": 0.76}, {"member": "Os_Ge in rutile GeO₂", "note": "Its own record has further notes.", "HISS": 0.78}, {"member": "Os_Ga in β-Ga₂O₃", "note": "It lies on site 2 of Ga's 2 kinds (6 O at a mean 2.00 Å in the crystal).", "HSE06": 0.81, "DD-r²SCAN": 0.86, "r²SCAN": 0.74}, {"member": "Os_Zr in monoclinic ZrO₂", "HSE06": 0.84, "DD-r²SCAN": 0.87, "HISS": 0.93}, {"member": "Os_Al in wurtzite AlN", "HSE06": 0.78, "DD-r²SCAN": 0.82, "r²SCAN": 0.74}, {"member": "Os_Hf in monoclinic HfO₂", "HSE06": 0.83, "DD-r²SCAN": 0.87, "r²SCAN": 0.76}, {"member": "Os_Si in β-Si₃N₄", "DD-r²SCAN": 0.7, "HISS": 0.73}, {"member": "Os_Mg in rock-salt MgO", "note": "Its own record has further notes.", "DD-r²SCAN": 1.25, "HISS": 1.26, "r²SCAN": 1.14}, {"member": "Os_Si in α-quartz SiO₂", "note": "Its own record has further notes.", "DD-r²SCAN": 1.21, "r²SCAN": 1.08}, {"member": "Os_Al in α-Al₂O₃", "HSE06": 1.04, "r²SCAN": 1.01}]}, {"quantity": "the classical barrier to capturing an electron, in eV, where the level is in the gap and the curves give one under 2.5", "methods_and_checks": ["DFT, in supercells of 120 to 224 sites, with the screened hybrid HSE06, r²SCAN with 1/ε∞ of exact exchange (DD-r²SCAN), the middle-range hybrid HISS and plain r²SCAN. Each has its own band edges and its own curves, along the line between the two charges' minima. A small v is a vacancy. These missed their lab check: half of 16 in HSE06 were 0.12 to 2.3 eV where the measured activation energy is under 0.09, so a high one doesn't show that the real capture is slow."], "members": [{"member": "Os_Ga in zinc-blende GaAs", "note": "HSE06's, DD-r²SCAN's, HISS's and r²SCAN's rest on an extended curve."}, {"member": "Os_In in zinc-blende InP", "note": "HSE06's, DD-r²SCAN's, HISS's and r²SCAN's rest on an extended curve.", "HSE06": 0.04, "r²SCAN": 0.01}, {"member": "Os_Cd in zinc-blende CdTe", "note": "Its own record has further notes. HSE06's, DD-r²SCAN's, HISS's and r²SCAN's rest on an extended curve.", "r²SCAN": 0.08}, {"member": "Os_Ga in zinc-blende GaP", "note": "HSE06's, DD-r²SCAN's, HISS's and r²SCAN's rest on an extended curve."}, {"member": "Os_Sn in rutile SnO₂", "HSE06": 0.0, "r²SCAN": 0.04}, {"member": "Os_Ga in crystalline InGaZnO₄, with Ga and Zn ordered in rows", "note": "Its own record has further notes.", "DD-r²SCAN": 0.04, "HISS": 0.06}, {"member": "Os_Ga in wurtzite GaN", "note": "HISS's rests on an extended curve.", "HSE06": 0.03, "DD-r²SCAN": 0.0, "HISS": 0.02}, {"member": "Os_Ti in tetragonal SrTiO₃", "note": "Its own record has further notes. HSE06's, DD-r²SCAN's and HISS's rest on an extended curve.", "HSE06": 0.0, "DD-r²SCAN": 0.0, "HISS": 0.0, "r²SCAN": 0.03}, {"member": "Os_Ti in rutile TiO₂", "note": "Its own record has further notes. HSE06's, DD-r²SCAN's, HISS's and r²SCAN's rest on an extended curve.", "HSE06": 0.02, "DD-r²SCAN": 0.02, "HISS": 0.06, "r²SCAN": 0.01}, {"member": "Os_Ge in rutile GeO₂", "note": "Its own record has further notes."}, {"member": "Os_Ga in β-Ga₂O₃", "note": "It lies on site 2 of Ga's 2 kinds (6 O at a mean 2.00 Å in the crystal).", "HSE06": 0.0, "HISS": 0.09, "r²SCAN": 0.05}, {"member": "Os_Zr in monoclinic ZrO₂", "note": "HSE06's, DD-r²SCAN's, HISS's and r²SCAN's rest on an extended curve."}, {"member": "Os_Al in wurtzite AlN", "note": "HSE06's, DD-r²SCAN's, HISS's and r²SCAN's rest on an extended curve."}, {"member": "Os_Hf in monoclinic HfO₂", "note": "HSE06's, DD-r²SCAN's, HISS's and r²SCAN's rest on an extended curve."}, {"member": "Os_Si in β-Si₃N₄", "note": "HSE06's is over 2.5."}, {"member": "Os_Mg in rock-salt MgO", "note": "Its own record has further notes."}, {"member": "Os_Si in α-quartz SiO₂", "note": "Its own record has further notes. HSE06's is over 2.5."}, {"member": "Os_Al in α-Al₂O₃", "note": "HSE06's is over 2.5."}]}, {"quantity": "the classical barrier to capturing a hole, in eV, where the level is in the gap and the curves give one under 2.5", "methods_and_checks": ["DFT, in supercells of 120 to 224 sites, with the screened hybrid HSE06, r²SCAN with 1/ε∞ of exact exchange (DD-r²SCAN), the middle-range hybrid HISS and plain r²SCAN. Each has its own band edges and its own curves, along the line between the two charges' minima. A small v is a vacancy. These missed their lab check: half of 16 in HSE06 were 0.12 to 2.3 eV where the measured activation energy is under 0.09, so a high one doesn't show that the real capture is slow."], "members": [{"member": "Os_Ga in zinc-blende GaAs"}, {"member": "Os_In in zinc-blende InP"}, {"member": "Os_Cd in zinc-blende CdTe", "note": "Its own record has further notes. HSE06's, DD-r²SCAN's, HISS's and r²SCAN's rest on an extended curve."}, {"member": "Os_Ga in zinc-blende GaP"}, {"member": "Os_Sn in rutile SnO₂"}, {"member": "Os_Ga in crystalline InGaZnO₄, with Ga and Zn ordered in rows", "note": "Its own record has further notes."}, {"member": "Os_Ga in wurtzite GaN"}, {"member": "Os_Ti in tetragonal SrTiO₃", "note": "Its own record has further notes."}, {"member": "Os_Ti in rutile TiO₂", "note": "Its own record has further notes."}, {"member": "Os_Ge in rutile GeO₂", "note": "Its own record has further notes.", "r²SCAN": 0.04}, {"member": "Os_Ga in β-Ga₂O₃", "note": "It lies on site 2 of Ga's 2 kinds (6 O at a mean 2.00 Å in the crystal)."}, {"member": "Os_Zr in monoclinic ZrO₂"}, {"member": "Os_Al in wurtzite AlN"}, {"member": "Os_Hf in monoclinic HfO₂"}, {"member": "Os_Si in β-Si₃N₄", "note": "HSE06's, DD-r²SCAN's and HISS's rest on an extended curve.", "r²SCAN": 0.09}, {"member": "Os_Mg in rock-salt MgO", "note": "Its own record has further notes. HSE06's, DD-r²SCAN's, HISS's and r²SCAN's rest on an extended curve."}, {"member": "Os_Si in α-quartz SiO₂", "note": "Its own record has further notes. HSE06's, HISS's and r²SCAN's rest on an extended curve."}, {"member": "Os_Al in α-Al₂O₃", "note": "HSE06's, HISS's and r²SCAN's rest on an extended curve."}]}]}